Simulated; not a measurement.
{"formula": "CaSc4Rh5", "space_group": "P4/mmm", "property": "electric field gradients and quadrupole couplings", "method": {"name": "r²SCAN", "program": "dft", "known_error": "In our tests on 74 crystals, 83 quadrupole couplings of various elements lay typically 10% from the measured ones, and within 25% four times in five, though small ones can be far off."}, "notes": ["The gradients are for atoms at rest. Vzz is the tensor's principal value of largest size. A coupling is the size of eQVzz/h, for the isotope's tabulated quadrupole moment Q (Stone, IAEA, INDC(NDS)-0833, 2021). A site's number counts its element's sites in the structure's order."], "caution": "Some of these results are doubtful; see the notes after them.", "structure": {"cell": {"a": 3.229, "c": 16.44}, "sites": [["Ca", "1a", 0, 0, 0], ["Sc", "2g", 0, 0, 0.2059], ["Sc", "2g", 0, 0, 0.4021], ["Rh", "1d", 0.5, 0.5, 0.5], ["Rh", "2h", 0.5, 0.5, 0.1189], ["Rh", "2h", 0.5, 0.5, 0.3074]], "relaxed_in": "r²SCAN", "starting_structure": "a calculated one from the Open Quantum Materials Database"}, "values": {"sites": {"Ca": {"Vzz_1e21_V_per_m2": -1.44, "asymmetry": 0.0, "isotope": "43Ca", "quadrupole_coupling_size_MHz": 1.42, "highest_NQR_line_MHz": 0.305}, "Sc1": {"Vzz_1e21_V_per_m2": 0.44, "asymmetry": 0.0, "Vzz_axis": "along c", "isotope": "45Sc", "quadrupole_coupling_size_MHz": 2.36, "highest_NQR_line_MHz": 0.505}, "Sc2": {"Vzz_1e21_V_per_m2": 0.02}, "Rh1": {"Vzz_1e21_V_per_m2": -0.99, "asymmetry": 0.0}, "Rh2": {"Vzz_1e21_V_per_m2": 1.68, "asymmetry": 0.0}, "Rh3": {"Vzz_1e21_V_per_m2": -0.64, "asymmetry": 0.0}}}, "ground_state": {"method": "r²SCAN", "program": "dft", "energy_above_hull_meV_per_atom": 0, "magnetic_order": "none"}, "notes_on_the_results": {"notes": ["At Sc2, a coarser mesh of k-points changes the gradient by 58%.", "At Ca, Rh1, Rh2 and Rh3, a coarser mesh of k-points may change the gradient by up to a quarter, or by 0.04 × 10²¹ V/m² where it is small.", "At Sc2 the asymmetry comes out as 0.00, with Vzz along c, and 45Sc's coupling and highest NQR line as 0.126 and 0.027 MHz. Only Vzz is given as a value, and it shows only that the gradient is near zero, since in a metal so small a one may be mostly the k-mesh's noise."]}, "run_times": {"this_property": ["r²SCAN single point with electric field gradients, 2 runs (10 atoms): 10 s (1,176 k-points) and 15 s (2,352 k-points) on 16 vCPUs (AMD EPYC)."]}}